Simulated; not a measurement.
{"material": "amorphous Al₄₂Ti₃₀Zr₁₆La₁₂ oxide", "family": "amorphous high-κ oxides", "design": {"base": "Al", "second": "Ti", "second_percent": 30, "third": "Zr", "third_percent": 16, "fourth": "La", "fourth_percent": 12, "nitrogen": 0}, "nominal_atomic_percent": {"Al": 15.38, "La": 4.4, "O": 63.37, "Ti": 10.99, "Zr": 5.86}, "method": "One cell of this glass, which learned potentials quenched from the melt and DFT then relaxed. One cell's values scatter about the glass's. Springs kept the hot anions from pairing. So fast a quench leaves more disorder than a real glass has, and the composition may really crystallise or unmix. VASP then calculated the cells in r²SCAN+rVV10 at one k-point, without spin. A cell counts as relaxed if no force is over 0.15 eV/Å. A learned potential proposes how the ions follow a strain or a field, and directions in which it slides are pinned. That can leave one cell's modulus a fifth too high. The moduli are Voigt's averages, an upper bound. Neighbours are counted within 1.32 times the cation's usual distance to its three nearest anions, and their means are over the cations. The mean bond length averages each kind of bond's median. The formation energy is from the elements' crystals and molecules, whose runs had their own cutoff and k-meshes, with no correction. The electrons' responses are plain r²SCAN's. The spectrum is of independent electrons on a finer mesh, with the empty bands raised by HSE06's shift. Tauc's line is fitted where α is 30,000 to 200,000 per cm, and no gap is given where it ends well below the cells' lowest transitions. The index is at 633 nm, from ε∞ in a finite field, with that spectrum's dispersion.", "check_against_measurements": {"summary": "Against measurements on dense films and bulk glasses of oxides and oxynitrides, this method's mean error, and its root-mean-square error in a change, were: density 1% low and 5% (45 cases); Young's modulus 18% low and 21% (29 cases); index 1% high and 3% (34 cases); dielectric constant κ 3% low and 37% (76 cases); Tauc gap 13% low and 23% (31 cases, and 1 with no value). Over amorphous materials of all sorts, they were 1% high and 2% for 50 bond lengths, and 1% high and 13% for 53 coordination numbers. No formation energy or thermal conductivity was compared.", "properties": {"density": {"bar": "met", "least_change_taken_as_resolved": "12%"}, "Young's modulus": {"bar": "missed, with an error in a change of 21% (23% among films), against a bar of 11% and 64% for predicting no change", "least_change_taken_as_resolved": "26%"}, "refractive index": {"bar": "missed, with an error in a change of 4.1% among films, against a bar of 3.5% and 19% for predicting no change", "least_change_taken_as_resolved": "7%"}, "dielectric constant κ": {"bar": "missed, with an error in a change of 37% (45% among films), against a bar of 15% and 90% for predicting no change", "least_change_taken_as_resolved": "57%"}, "Tauc gap": {"bar": "missed, with an error in a change of 23%, against a bar of 9% and 39% for predicting no change", "least_change_taken_as_resolved": "26%"}, "mean bond length": {"bar": "missed, with an error in a change of 2.7% among films, against a bar of 2% and 22% for predicting no change", "least_change_taken_as_resolved": "4%"}, "mean coordination number": {"bar": "missed, with an error in a change of 13% (15% among films), against a bar of 10% and 69% for predicting no change", "least_change_taken_as_resolved": "17%"}}}, "atoms_in_the_cell": {"Al": 15, "La": 5, "O": 64, "Ti": 11, "Zr": 6}, "density_g_per_cm3": 4.513, "youngs_modulus_gpa": 142.866, "mean_coordination": 5.811, "mean_bond_length_angstrom": 2.071, "formation_energy_ev_per_atom": -3.43, "static_dielectric_constant": 19.749, "refractive_index": 2.075, "tauc_gap_ev": 4.311, "bulk_modulus_gpa": 121.699, "shear_modulus_gpa": 54.765, "electronic_dielectric_constant": 4.146, "hse06_gap_between_levels_at_gamma_ev": 4.125, "failures": [], "structure_from_the_learned_potential": {"cubic_cell_side_angstrom": 10.56, "positions_angstrom": {"Al": [[5.466, 5.408, 10.556], [1.944, 5.897, 7.451], [7.912, 1.222, 0.958], [2.736, 0.556, 10.113], [3.875, 1.854, 6.945], [7.844, 6.993, 4.87], [8.925, 9.567, 3.19], [4.448, 4.831, 4.085], [5.497, 10.48, 5.856], [4.042, 2.994, 9.44], [6.153, 8.991, 3.472], [5.242, 1.671, 0.982], [2.174, 5.309, 10.327], [9.617, 5.689, 7.084], [5.59, 1.758, 3.798]], "La": [[0.504, 2.412, 8.575], [6.998, 1.038, 8.696], [8.799, 4.725, 10.315], [2.132, 2.983, 2.039], [1.773, 8.033, 5.05]], "O": [[3.845, 6.661, 4.067], [2.164, 0.093, 1.323], [0.993, 0.298, 9.645], [0.911, 2.049, 3.847], [2.926, 1.792, 8.646], [8.016, 5.663, 3.699], [8.484, 0.632, 2.524], [6.354, 0.301, 0.584], [8.716, 8.552, 4.687], [6.441, 5.31, 8.989], [5.777, 3.608, 3.838], [4.782, 0.376, 7.553], [6.998, 9.912, 6.618], [2.323, 8.747, 7.998], [4.916, 7.037, 0.541], [5.655, 2.538, 9.97], [2.144, 6.3, 1.219], [8.05, 6.47, 6.548], [0.569, 9.843, 6.357], [7.514, 7.335, 10.408], [0.512, 6.789, 6.805], [0.509, 8.417, 0.04], [2.308, 10.273, 4.2], [8.792, 1.294, 7.222], [4.778, 8.848, 2.359], [10.014, 6.118, 1.438], [6.348, 9.168, 9.115], [3.111, 3.782, 4.41], [6.197, 0.013, 4.163], [3.148, 6.618, 6.466], [4.968, 1.61, 5.486], [6.726, 4.842, 1.156], [5.385, 5.306, 5.698], [5.498, 7.357, 7.556], [1.157, 3.894, 10.442], [6.24, 7.66, 4.605], [10.362, 9.224, 2.233], [0.869, 4.5, 3.359], [0.023, 1.589, 1.506], [3.524, 2.024, 0.393], [0.17, 7.022, 3.632], [9.15, 8.944, 7.982], [2.356, 1.722, 6.085], [7.459, 8.794, 2.325], [8.907, 10.463, 0.04], [9.02, 3.672, 2.304], [4.22, 5.097, 2.257], [1.721, 4.22, 7.208], [9.912, 4.691, 5.496], [4.323, 1.17, 2.607], [8.368, 2.629, 4.502], [9.799, 0.288, 4.447], [3.851, 4.684, 10.059], [4.516, 3.418, 7.673], [4.336, 9.036, 5.856], [9.441, 4.083, 7.915], [0.056, 2.264, 6.165], [8.378, 2.41, 10.261], [2.341, 8.249, 2.592], [9.429, 6.546, 8.745], [6.621, 2.255, 2.062], [1.732, 6.404, 9.078], [7.109, 3.294, 6.966], [3.939, 9.831, 10.024]], "Ti": [[4.811, 7.164, 5.832], [3.739, 6.865, 2.125], [8.866, 3.029, 6.209], [0.64, 7.563, 1.739], [9.91, 5.423, 3.191], [1.095, 0.692, 5.271], [3.191, 10.061, 2.607], [7.211, 4.06, 2.719], [9.652, 1.897, 3.197], [0.001, 10.431, 0.653], [5.93, 4.535, 7.317]], "Zr": [[4.278, 9.061, 8.211], [0.472, 8.185, 8.608], [1.321, 3.675, 5.276], [7.551, 7.584, 8.426], [6.257, 8.728, 0.558], [8.951, 10.041, 6.256]]}}, "structure_relaxed_by_dft": {"cubic_cell_side_angstrom": 10.556, "positions_angstrom": {"Al": [[5.467, 5.394, 10.553], [1.949, 5.906, 7.445], [7.912, 1.224, 0.955], [2.729, 0.551, 10.109], [3.86, 1.856, 6.94], [7.836, 6.993, 4.867], [8.921, 9.568, 3.194], [4.454, 4.836, 4.084], [5.483, 10.486, 5.848], [4.03, 2.993, 9.435], [6.148, 8.992, 3.468], [5.24, 1.669, 0.978], [2.168, 5.307, 10.32], [9.621, 5.694, 7.069], [5.58, 1.765, 3.794]], "La": [[0.486, 2.405, 8.566], [6.995, 1.032, 8.693], [8.823, 4.73, 10.329], [2.158, 2.98, 2.054], [1.804, 8.058, 5.064]], "O": [[3.868, 6.658, 4.053], [2.155, 0.102, 1.32], [0.99, 0.278, 9.636], [0.906, 2.049, 3.849], [2.916, 1.788, 8.646], [8.003, 5.67, 3.694], [8.476, 0.635, 2.528], [6.357, 0.302, 0.58], [8.707, 8.553, 4.687], [6.435, 5.315, 8.979], [5.778, 3.607, 3.835], [4.767, 0.38, 7.545], [6.99, 9.936, 6.612], [2.33, 8.74, 7.989], [4.918, 7.023, 0.543], [5.648, 2.55, 9.967], [2.143, 6.286, 1.227], [8.05, 6.47, 6.542], [0.57, 9.837, 6.349], [7.52, 7.317, 10.413], [0.517, 6.797, 6.806], [0.513, 8.407, 0.054], [2.313, 10.289, 4.196], [8.798, 1.297, 7.236], [4.78, 8.846, 2.352], [10.013, 6.114, 1.472], [6.35, 9.154, 9.111], [3.119, 3.785, 4.421], [6.185, 0.02, 4.153], [3.145, 6.605, 6.44], [4.944, 1.615, 5.479], [6.735, 4.841, 1.152], [5.394, 5.303, 5.699], [5.487, 7.347, 7.556], [1.144, 3.891, 10.425], [6.238, 7.663, 4.6], [10.359, 9.221, 2.239], [0.874, 4.486, 3.353], [0.019, 1.58, 1.511], [3.522, 2.019, 0.387], [0.192, 7.016, 3.65], [9.14, 8.933, 7.977], [2.339, 1.733, 6.089], [7.462, 8.798, 2.326], [8.907, 10.452, 0.045], [9.024, 3.664, 2.313], [4.218, 5.081, 2.248], [1.706, 4.228, 7.208], [9.912, 4.715, 5.472], [4.319, 1.181, 2.597], [8.367, 2.637, 4.504], [9.792, 0.291, 4.447], [3.844, 4.683, 10.054], [4.498, 3.418, 7.667], [4.334, 9.035, 5.844], [9.423, 4.081, 7.883], [0.047, 2.269, 6.157], [8.387, 2.407, 10.247], [2.354, 8.255, 2.59], [9.432, 6.53, 8.736], [6.626, 2.257, 2.057], [1.74, 6.414, 9.077], [7.078, 3.27, 6.953], [3.942, 9.828, 10.021]], "Ti": [[4.818, 7.163, 5.83], [3.742, 6.86, 2.118], [8.848, 3.021, 6.22], [0.639, 7.546, 1.747], [9.919, 5.423, 3.246], [1.087, 0.696, 5.269], [3.182, 10.047, 2.6], [7.217, 4.058, 2.719], [9.649, 1.903, 3.185], [0.005, 10.412, 0.663], [5.917, 4.524, 7.318]], "Zr": [[4.28, 9.057, 8.21], [0.477, 8.195, 8.606], [1.323, 3.671, 5.275], [7.548, 7.557, 8.429], [6.266, 8.716, 0.559], [8.944, 10.03, 6.259]]}}, "run_times": ["melt and quench on the learned potential PET-MAD-S 1.6 (with VASP's single points, to correct its pressure), 6 runs (101 atoms): 3,933 to 9,140 s each on 4 vCPUs (AMD EPYC, Intel Xeon).", "r²SCAN+rVV10 relaxation in VASP, 6 runs (101 atoms): 418 to 1,903 s each on 16 vCPUs (AMD EPYC).", "r²SCAN response to a field in VASP, 4 runs (101 atoms): 1,304 to 2,417 s each on 16 vCPUs (AMD EPYC, Intel Xeon).", "r²SCAN+rVV10 force constants in VASP, 4 runs (101 atoms): 579 to 918 s each on 16 vCPUs (AMD EPYC, Intel Xeon).", "r²SCAN+rVV10 elastic constants in VASP, 6 runs (101 atoms): 1,192 to 2,302 s each on 16 vCPUs (AMD EPYC, Intel Xeon).", "HSE06 levels in VASP, 4 runs (101 atoms): 218 to 515 s each on 16 vCPUs (AMD EPYC, Intel Xeon).", "r²SCAN optical spectrum in VASP, 4 runs (101 atoms): 764 to 1,178 s each on 16 vCPUs (AMD EPYC, Intel Xeon)."]}